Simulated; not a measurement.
{"formula": "BN", "space_group": "P6_3/mmc", "property": "point defect", "of": {"defect": "N on B's site"}, "method": {"name": "HSE06 supercell at one k-point, with the atoms held where r²SCAN+rVV10 left them after a search in PBEsol, and corrected for its size", "program": "VASP 6.6.1, with our DFT code for the band gap and the permittivities, and pydefect 0.10.1 for the correction", "known_error": "This sort of defect wasn't checked systematically, but donors' levels deeper than 0.1 eV were 0.3 eV from measured ones on average, and anion vacancies' 0.5 eV."}, "notes": ["Charges from +2 to 0 were calculated, in a supercell of 80 atoms whose images lie 9.6 Å apart. There, at one mean-value k-point, away from Γ, VASP relaxed seven defect structures with PBEsol, and then, with r²SCAN+rVV10, the best at each charge that the defect held. A relaxation stops, often at its first step in the second functional, once it is predicted to gain under 4 meV more in the first or 8 meV in the second, and that gain is counted. One that runs out of steps may have up to 50 meV left. The size correction (after Kumagai and Oba) uses a static permittivity of 2.6 to 6.0 by axis.", "Only the nearest neighbours are listed, so longer bonds may be left out.", "The remaining notes are on the crystal's structure and ground state.", "The gap in r²SCAN+rVV10 is typically 20 to 30% too narrow, by our tests."], "caution": "Some of these results are doubtful; see the notes after them.", "values": {"host_band_gap_eV": 4.76, "stable_charges": [1, 0], "further_charges_may_be_stable": true, "transition_levels": [{"charges": "+1/0", "above_valence_band_eV": 1.46, "below_conduction_band_eV": 3.3}]}, "structure": {"cell": {"a": 2.499, "c": 7.006}, "sites": [["B", "2c", "1/3", "2/3", 0.25], ["N", "2b", 0, 0, 0.25]], "relaxed_in": "r²SCAN+rVV10", "starting_structure": "a calculated one from the Materials Project"}, "ground_state": {"method": "r²SCAN+rVV10", "program": "our DFT code", "energy_above_hull_meV_per_atom": 14, "magnetic_order": "none"}, "notes_on_the_results": {"notes": ["The perfect crystal gains by a distortion that a defect or a carrier set off in another calculation, so it is probably unstable at 0 K, and these numbers are for the undistorted form.", "VASP then ran HSE06 on three of the defect's structures and on the perfect cell, with the atoms held. Those are the states that were stable in r²SCAN or might become so, and the hybrid hasn't tested any other charge. The valence-band top is the perfect cell's highest level, moved by r²SCAN's step from its k-point to the true top, and the gap of 4.8 eV is HSE06's by our DFT code.", "As the Fermi level rises through the gap, the defect's charge goes from +1 to 0. (+1/0) lies 1.46 eV above the valence-band top and 3.30 eV below the conduction-band bottom. No negative state was found to be stable in the gap.", "Counting from the valence-band top, the study from r²SCAN+rVV10's energies, in the same gap, has (+1/0) at 1.39 eV.", "At a charge of +1, with one unpaired electron and 56% of the atoms' spin on one N, it has 3 N at 1.38 Å, where B had 3 N at 1.44 Å. At a charge of 0, it has 3 N at 1.47 Å, where B had 3 N at 1.44 Å, and lies 0.5 Å off the site.", "At a charge of +2, HSE06 leaves a force of 0.8 eV/Å, net of any in the perfect cell, on an atom of a localised state that misses being stable by 0.38 eV, so that state might gain up to some tenths of an eV by relaxing.", "No run was made at a negative charge, since the search stops where PBEsol shows no level of the defect's own for more electrons, so such a state isn't ruled out.", "HSE06 often makes so wide a gap too narrow, by a few tenths of an eV or, in the widest, by over 2 eV, so levels may lie further from one edge or both than is given, and one just inside the true gap may be missed.", "The remaining notes are on the crystal's structure and ground state.", "The crystal lies 14 meV per atom above another structure of this formula, a measured one (COD 9008997) in space group P6_3/mmc too but with its atoms arranged differently."]}, "run_times": {"this_property": ["Our DFT code, r²SCAN single point, 2 runs (4 atoms): 4 s (324 k-points) and 4 s (1,350 k-points) on 4 vCPUs (AMD EPYC).", "Our DFT code, r²SCAN single point with band energies, 4 runs (4 atoms): from 4 s (324 k-points, bands at 154 k-points) to 4 s (576 k-points, bands at 4 k-points) on 4 vCPUs (AMD EPYC), summing to 16 s.", "Our DFT code, HSE06 single point with band energies (4 atoms, 192 k-points, bands at 3 k-points): 6 s on 16 vCPUs (AMD EPYC).", "Our DFT code, r²SCAN DFPT Γ-point phonons, permittivity and Born charges with their ground state (4 atoms, 324 k-points, 324-point k-mesh for the density and further k-points of its own for the field's response): 9 s on 4 vCPUs (AMD EPYC).", "pydefect, finite-size charge corrections, 8 runs: 2 s each on 4 vCPUs (AMD EPYC), summing to 16 s.", "Its runs, timed or not, include those on the perfect crystal, and the semilocal search for the defect's structures."]}}